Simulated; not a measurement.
{"formula": "Ta7Co6", "space_group": "R-3m", "property": "magnetic ground state among collinear orders", "method": {"name": "r²SCAN", "program": "dft", "known_error": "On metals of V to Ni other than oxides and halides in our tests, it told rightly whether a magnet has a net moment or is an antiferromagnet in 82 of 96, made strong magnets' net moments 14% too large on average, and gave moments to 13 of 22 that have no magnetic order."}, "notes": ["The moments are spins alone, and a site's is that within a sphere whose radius is about 0.4 of its atom's shortest bond.", "The values with spin–orbit coupling rest on a further run, with no atom moved and the spins started along c. All the others leave it out.", "Moments that are too large can reverse the polarisation's sign, as they do in iron.", "r²SCAN puts the magnetic metals Cr, Fe and Co too low in energy beside many of their compounds, so one that has been made can seem unstable, most of all where that element is among its competing phases.", "In our tests r²SCAN made most magnetic metals' net moments too large, a few by over half. A weak moment can be several times too large, and even a large one may not be real."], "caution": "Some of these results are doubtful; see the notes after them.", "structure": {"cell": {"a": 4.94, "c": 26.122}, "sites": [["Ta", "3a", 0, 0, 0], ["Ta", "6c", 0, 0, 0.1658], ["Ta", "6c", 0, 0, 0.346], ["Ta", "6c", 0, 0, 0.4501], ["Co", "18h", 0.1627, 0.8373, 0.7449]], "relaxed_in": "r²SCAN", "starting_structure": "a calculated one from the Materials Project"}, "values": {"magnetic_order": "ferrimagnetic", "kind_of_order_is_decided_in_this_method": false, "net_moment_μB_per_formula_unit": 1.02, "magnetisation_T": 0.065, "site_moments_μB": {"Co": [0.66, -0.77]}, "spin_polarisation_at_fermi_level_percent": -10, "with_spin_orbit": {"sizes_of_spin_moments_μB": {"Co": 0.69}, "net_spin_moment_μB_per_formula_unit": 1.22}, "without_it_on_the_same_k_points": {"sizes_of_spin_moments_μB": {"Co": 0.71}, "net_spin_moment_μB_per_formula_unit": 1.3}, "list_of_orders": [{"order": "the ground state's order (spins opposed in 2/3 of the Co–Co pairs at 2.41 Å, 2/3 at 2.52 Å, 2/3 at 4.33 Å and none at 4.60 Å)", "energy_meV_per_magnetic_atom": -1.8}, {"order": "spins opposed in 2/3 of the Co–Co pairs at 2.41 Å, 2/3 at 2.52 Å, 2/3 at 4.33 Å and 1/3 at 4.60 Å (0.3 to 0.6 μB on Co)", "energy_meV_per_magnetic_atom": -1.7}, {"order": "spins opposed in 2/3 of the Co–Co pairs at 2.41 Å, none at 2.52 Å, none at 4.33 Å and 2/3 at 4.60 Å (0.4 μB on Co)", "energy_meV_per_magnetic_atom": -0.8}, {"order": "spins opposed in 2/3 of the Co–Co pairs at 2.41 Å, 2/3 at 2.52 Å, 1/3 at 4.33 Å and 2/3 at 4.60 Å (0.4 μB on Co)", "energy_meV_per_magnetic_atom": -0.4}, {"order": "no moments", "energy_meV_per_magnetic_atom": 0}]}, "ground_state": {"method": "r²SCAN", "program": "dft", "energy_above_hull_meV_per_atom": 51}, "notes_on_the_results": {"notes": ["By their coarse meshes of k-points, the list's energies can be several meV off.", "The polarisation is averaged over about 0.1 eV, and is negative since it favours the minority spin.", "The magnetic order is undecided, since the lowest states are too close to rank with confidence. One of them has opposed spins and no net moment, and the values are for another. Spins are opposed in 2/3 of the Co–Co pairs at 2.41 Å and in 2/3 at 2.53 Å. DFT often gives a metal weak moments that the real one lacks, so this one's may not be real.", "This is the lowest state found from 12 collinear starts. The list's distances and energies, per Co, are from rougher runs with fewer k-points, on the structure relaxed from parallel spins. With the two compared states relaxed and with the full k-points, this state lies 3.0 meV per Co below the state without moments. The list leaves out further states, from +0.2 up.", "In its magnetic order, a distortion strains the crystal by up to 0.6%, which is averaged out in the structure that is given."]}}